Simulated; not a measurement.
{"material": "amorphous SiO₂/largely crystalline HfO₂ with an oxide layer of 75% V and 25% Nb", "family": "dipole layers between amorphous silica and largely crystalline hafnia", "design": {"dopant": "V", "codopant": "Nb", "share": 25}, "added_cations_1e14_per_cm2": {"Nb": 1.81, "V": 5.44}, "method": "Learned potentials made this structure. NEP89 quenched the two films, and PET-MAD relaxed them, and then, with every mass set to 25 u, melted the middle of the stack at 5000 K, held it at 3200 K for 4.5 ps, cooled it to 1400 K in 9 ps and then to 100 K, and relaxed it. r²SCAN at 500 eV (PAW, Γ point, dipole correction) then relaxed it for up to 12 steps, towards 0.12 eV/Å. Atoms tagged 0 stayed where the potentials put them, and those tagged 2 moved as one body. The undoped stacks' and crystalline oxides' values were calculated beforehand in the DFT code, with the same PAW files. A threshold shift is the vacuum step of a blank, which is the same stack with a layer of HfO₂, less this stack's.", "check_against_measurements": "This method missed its check: for six elements, differences between mean shifts were 0.32 V off, where 0.25 was allowed and predicting no change gives 0.44. That supports a large change's direction, and not its size. The other quantities are unchecked. No measured shift was compared for Nb. No measured shift was compared for V.", "limits": "There is no silicon channel, gate metal or fixed charge, and the layer was put at the interface by hand. The potentials have no explicit long-range electrostatics. PET-MAD's energies favour large dipoles more than r²SCAN's do, so it probably exaggerates differences between layers. The slab's free faces can set its gap. The melt's height is fixed by an assumed volume for each oxide, which the added thickness mostly repeats.", "note": "This is one small glass. Its step scatters from glass to glass by 0.6 to 1.2 V, depending on the layer, so only the mean of many is a prediction. A state's shares are as the DFT code divides it among the atoms, and another division would give other shares.", "zero_of_the_shifts": "The blank only adds HfO₂ to HfO₂, which should shift nothing, yet its vacuum step lies 0.26 ± 0.05 V from that of the stack with no layer, for an unknown cause. So the zero of these shifts is unsure by about that much, and those from the blank were mostly more negative than the measured ones.", "threshold_shift_of_all_cells_V": {"mean": -0.271, "standard_error": 0.072, "cells": 125, "mean_from_the_stack_with_no_layer": -0.012}, "r2SCAN": {"vacuum_step_hafnia_less_silica_eV": -0.755, "slab_gap_eV": 1.733, "highest_filled_state_shares": {"Si": 0.0, "O": 0.95, "Hf": 0.05, "V": 0.0, "Nb": 0.0}, "lowest_empty_state_shares": {"Si": 0.02, "O": 0.26, "Hf": 0.0, "V": 0.72, "Nb": 0.0}, "threshold_shift_V": -0.939, "largest_force_left_eV_per_angstrom": 0.902, "dopants": {"Nb": {"effective_coordination_number": 4.82, "oxygen_bond_angstrom": 1.913, "share_of_its_oxygens_on_Si": 0.4, "share_of_its_oxygens_on_Hf": 0.5}, "V": {"effective_coordination_number": 3.92, "oxygen_bond_angstrom": 1.725, "share_of_its_oxygens_on_Si": 0.36, "share_of_its_oxygens_on_Hf": 0.56}}, "Si_O_Si_bridges": 37, "oxygens_on_one_Si": 22, "O_O_bonds": 0}, "structure_from_the_learned_potentials": {"cell_angstrom": [10.5, 10.5, 30.0], "elements": "Si O O O O O Si O O O O O Si Si O Si O O O Si O O O Si O Si Si Si O O Si Si O Si Si Si O O O Si Si O Si O O Si O O O O O Si O Si O O O O Si O Si O Si O O O O O O O O O O O O O O O Hf Hf O O O O O Hf Hf Hf Hf O O O O O O O Hf O Hf Hf O Hf O Hf Hf O O O O O Hf O O O O O O Hf O O O Hf O O Hf Hf O Hf O O Hf O Hf Hf O Hf O O O O O O Hf Hf O O V Nb V V O O O O O O O V Nb V O O O O O V O O O O O O", "tags": "1101111100111111100001001000011101100010000010000010101010100010111001111112221212212121112122112122222122211121121221121211111222122122111222111111111111111111111111111111", "positions_angstrom": [[0.504, 9.409, 13.687], [9.368, 4.321, 11.031], [5.498, 1.942, 7.796], [5.474, 10.433, 11.076], [1.616, 2.755, 14.592], [3.15, 6.495, 10.547], [2.114, 6.235, 9.362], [0.781, 0.836, 19.89], [8.62, 5.064, 6.696], [3.021, 6.167, 8.003], [10.408, 0.849, 16.95], [8.809, 6.754, 11.712], [6.095, 8.954, 10.965], [8.649, 8.146, 12.506], [2.879, 7.535, 12.9], [7.914, 7.996, 15.658], [4.357, 3.267, 14.172], [2.45, 4.68, 5.794], [6.457, 4.384, 8.025], [3.416, 8.642, 6.257], [3.221, 0.674, 7.436], [8.136, 5.849, 9.311], [1.993, 8.897, 7.053], [6.089, 3.212, 6.974], [9.091, 2.24, 15.429], [8.752, 9.887, 7.318], [2.376, 6.126, 6.488], [6.188, 8.374, 7.808], [5.011, 3.895, 5.97], [3.849, 1.62, 9.895], [2.215, 7.151, 14.329], [4.639, 1.282, 11.263], [9.232, 0.253, 6.019], [8.25, 5.493, 10.889], [8.999, 8.384, 19.826], [0.744, 7.982, 7.58], [3.233, 3.182, 7.789], [9.786, 8.64, 7.491], [1.06, 7.468, 9.11], [7.53, 5.58, 7.812], [8.826, 3.444, 6.598], [0.48, 1.343, 7.636], [0.002, 1.269, 6.077], [3.533, 9.895, 5.227], [1.268, 4.85, 9.606], [3.462, 3.5, 6.19], [7.404, 2.807, 6.126], [4.726, 8.61, 7.191], [8.807, 0.345, 8.638], [3.287, 2.171, 5.283], [1.473, 3.167, 18.099], [3.953, 1.818, 8.338], [3.583, 7.054, 18.939], [2.821, 0.724, 5.83], [5.997, 0.284, 17.663], [9.991, 2.781, 5.67], [5.623, 2.547, 11.65], [9.069, 2.975, 8.14], [3.932, 6.83, 11.911], [6.768, 6.92, 7.39], [9.789, 1.638, 8.697], [0.836, 6.633, 6.65], [8.393, 3.673, 15.047], [7.237, 9.408, 7.144], [5.168, 7.829, 11.661], [0.025, 2.026, 10.087], [1.214, 3.605, 12.034], [3.229, 7.18, 5.576], [1.272, 0.677, 5.316], [6.926, 4.922, 11.634], [4.718, 0.346, 14.963], [6.216, 8.558, 9.406], [0.075, 8.714, 20.321], [6.631, 3.902, 18.992], [9.061, 5.15, 21.146], [9.956, 5.369, 24.724], [1.899, 5.375, 24.763], [7.468, 3.627, 22.955], [2.244, 2.082, 19.648], [0.751, 0.119, 24.344], [3.281, 8.889, 21.036], [9.994, 3.618, 22.766], [1.901, 8.868, 24.763], [4.235, 9.12, 17.044], [4.701, 5.381, 24.705], [4.734, 0.002, 20.641], [3.332, 8.873, 23.228], [7.751, 5.613, 18.137], [1.846, 8.105, 19.763], [0.444, 4.468, 16.192], [4.703, 1.88, 24.706], [6.017, 6.614, 18.489], [9.993, 7.121, 22.767], [4.742, 7.125, 22.746], [5.954, 1.652, 20.157], [3.565, 1.242, 12.4], [8.584, 5.376, 23.251], [3.86, 3.435, 19.229], [8.584, 1.876, 23.251], [0.752, 7.121, 24.345], [7.47, 7.128, 22.955], [5.992, 0.129, 24.338], [4.701, 8.878, 24.702], [4.573, 6.988, 17.001], [0.753, 3.62, 24.346], [2.213, 0.121, 22.945], [4.741, 3.624, 22.75], [1.712, 5.589, 14.127], [5.793, 8.915, 20.332], [3.624, 5.341, 20.91], [5.994, 3.628, 24.338], [8.849, 9.188, 16.312], [4.494, 5.441, 12.557], [7.141, 5.378, 24.768], [8.383, 1.816, 18.102], [2.216, 3.624, 22.948], [9.957, 8.877, 24.723], [2.972, 1.241, 14.238], [8.173, 6.692, 16.506], [1.903, 1.87, 24.763], [6.196, 5.487, 20.955], [5.994, 7.128, 24.335], [5.631, 2.675, 16.844], [8.79, 9.784, 19.007], [5.102, 7.039, 20.46], [10.056, 2.923, 17.363], [8.953, 2.142, 21.031], [3.333, 1.873, 23.231], [7.144, 1.88, 24.773], [7.466, 0.13, 22.956], [5.216, 3.808, 20.683], [7.141, 8.88, 24.769], [3.332, 5.376, 23.231], [2.525, 5.055, 19.067], [2.213, 7.124, 22.944], [8.584, 8.879, 23.249], [1.12, 6.339, 19.475], [1.11, 3.728, 20.508], [8.684, 6.964, 19.229], [4.74, 0.126, 22.75], [9.961, 1.87, 24.719], [9.992, 0.117, 22.764], [9.591, 0.249, 20.582], [4.529, 4.022, 16.036], [7.306, 0.424, 15.421], [8.332, 4.177, 16.601], [9.848, 3.785, 20.706], [5.703, 3.997, 12.819], [0.745, 4.234, 14.588], [9.218, 0.349, 15.887], [9.544, 4.329, 14.055], [8.392, 8.974, 21.224], [0.898, 8.08, 14.543], [3.352, 5.192, 17.19], [3.513, 1.782, 21.195], [8.227, 7.897, 14.06], [7.518, 9.002, 11.725], [0.424, 3.689, 10.662], [6.619, 2.082, 18.361], [5.898, 10.241, 16.031], [1.699, 9.03, 17.963], [10.089, 8.912, 12.436], [5.602, 5.58, 15.94], [2.539, 0.685, 16.296], [9.969, 10.453, 14.418], [2.932, 10.088, 17.487], [1.807, 10.303, 13.545], [9.448, 4.045, 18.961], [6.32, 8.44, 15.871], [7.021, 3.73, 14.193], [3.453, 0.434, 18.973], [3.27, 7.262, 15.491]]}, "structure_after_r2SCAN": {"cell_angstrom": [10.5, 10.5, 30.0], "elements": "Si O O O O O Si O O O O O Si Si O Si O O O Si O O O Si O Si Si Si O O Si Si O Si Si Si O O O Si Si O Si O O Si O O O O O Si O Si O O O O Si O Si O Si O O O O O O O O O O O O O O O Hf Hf O O O O O Hf Hf Hf Hf O O O O O O O Hf O Hf Hf O Hf O Hf Hf O O O O O Hf O O O O O O Hf O O O Hf O O Hf Hf O Hf O O Hf O Hf Hf O Hf O O O O O O Hf Hf O O V Nb V V O O O O O O O V Nb V O O O O O V O O O O O O", "tags": "1101111100111111100001001000011101100010000010000010101010100010111001111112221212212121112122112122222122211121121221121211111222122122111222111111111111111111111111111111", "positions_angstrom": [[0.354, 9.643, 13.709], [9.424, 4.401, 11.053], [5.498, 1.942, 7.796], [5.658, 10.705, 10.931], [1.944, 3.214, 14.936], [3.215, 6.623, 10.492], [2.135, 6.257, 9.376], [0.054, 0.839, 19.917], [8.62, 5.064, 6.696], [3.021, 6.167, 8.003], [9.831, 0.905, 17.166], [8.847, 6.838, 11.673], [6.049, 9.15, 10.914], [8.557, 8.187, 12.502], [2.656, 7.66, 12.786], [7.565, 8.034, 15.571], [4.327, 3.523, 13.985], [2.45, 4.68, 5.794], [6.457, 4.384, 8.025], [3.416, 8.642, 6.257], [3.221, 0.674, 7.436], [8.21, 5.873, 9.266], [1.993, 8.897, 7.053], [6.089, 3.212, 6.974], [8.848, 2.276, 15.391], [8.752, 9.887, 7.318], [2.376, 6.126, 6.488], [6.188, 8.374, 7.808], [5.011, 3.895, 5.97], [3.739, 1.598, 9.886], [2.072, 7.284, 14.241], [4.628, 1.401, 11.227], [9.232, 0.253, 6.019], [8.292, 5.568, 10.857], [8.249, 8.385, 19.742], [0.744, 7.982, 7.58], [3.233, 3.182, 7.789], [9.786, 8.64, 7.491], [1.047, 7.452, 9.105], [7.53, 5.58, 7.812], [8.826, 3.444, 6.598], [0.48, 1.343, 7.636], [0.002, 1.269, 6.077], [3.533, 9.895, 5.227], [1.357, 4.853, 9.739], [3.462, 3.5, 6.19], [7.404, 2.807, 6.126], [4.726, 8.61, 7.191], [8.807, 0.345, 8.638], [3.287, 2.171, 5.283], [0.79, 3.236, 18.115], [3.953, 1.818, 8.338], [2.93, 7.065, 18.956], [2.821, 0.724, 5.83], [5.481, 0.216, 17.6], [9.991, 2.781, 5.67], [5.422, 2.811, 11.457], [9.069, 2.975, 8.14], [3.858, 7.104, 11.878], [6.768, 6.92, 7.39], [9.789, 1.638, 8.697], [0.836, 6.633, 6.65], [8.212, 3.694, 14.904], [7.237, 9.408, 7.144], [4.918, 8.287, 11.659], [0.007, 2.056, 10.092], [1.183, 3.469, 12.135], [3.229, 7.18, 5.576], [1.272, 0.677, 5.316], [6.914, 5.07, 11.508], [4.357, 0.377, 14.938], [6.173, 8.584, 9.405], [-0.654, 8.72, 20.164], [5.888, 3.927, 18.87], [8.366, 5.183, 21.128], [9.172, 5.357, 24.697], [1.115, 5.363, 24.736], [6.683, 3.615, 22.928], [1.517, 2.054, 19.593], [-0.033, 0.107, 24.317], [2.49, 8.928, 20.99], [9.209, 3.606, 22.74], [1.116, 8.856, 24.737], [3.667, 9.044, 16.981], [3.917, 5.369, 24.678], [3.962, -0.01, 20.621], [2.547, 8.862, 23.202], [7.032, 5.632, 17.966], [1.125, 8.117, 19.665], [0.058, 4.637, 16.227], [3.918, 1.868, 24.68], [5.406, 6.744, 18.597], [9.209, 7.109, 22.74], [3.958, 7.114, 22.72], [5.208, 1.645, 20.107], [3.687, 1.205, 12.464], [7.8, 5.364, 23.224], [3.134, 3.428, 19.243], [7.8, 1.865, 23.224], [-0.033, 7.109, 24.319], [6.685, 7.116, 22.929], [5.208, 0.117, 24.312], [3.917, 8.866, 24.676], [4.009, 6.951, 17.153], [-0.031, 3.608, 24.319], [1.429, 0.109, 22.919], [3.957, 3.612, 22.724], [1.265, 5.856, 14.095], [5.056, 8.923, 20.448], [2.913, 5.337, 20.892], [5.21, 3.616, 24.312], [8.499, 9.198, 16.266], [4.566, 5.817, 12.56], [6.357, 5.366, 24.741], [7.615, 1.95, 17.955], [1.432, 3.612, 22.922], [9.172, 8.865, 24.696], [2.773, 1.378, 14.172], [7.685, 6.735, 16.436], [1.119, 1.858, 24.736], [5.482, 5.439, 20.969], [5.21, 7.116, 24.309], [4.685, 2.588, 16.825], [7.992, 9.831, 18.993], [4.411, 7.025, 20.516], [9.398, 3.004, 17.399], [8.184, 2.134, 20.981], [2.548, 1.861, 23.205], [6.36, 1.868, 24.746], [6.681, 0.118, 22.93], [4.48, 3.792, 20.696], [6.357, 8.868, 24.742], [2.548, 5.364, 23.204], [1.848, 5.053, 19.01], [1.429, 7.112, 22.917], [7.799, 8.867, 23.223], [0.438, 6.346, 19.347], [0.332, 3.709, 20.498], [7.964, 6.964, 19.128], [3.956, 0.115, 22.723], [9.177, 1.858, 24.693], [9.208, 0.105, 22.737], [8.841, 0.23, 20.563], [3.979, 4.126, 15.904], [6.987, 0.549, 15.426], [7.955, 4.255, 16.412], [9.09, 3.784, 20.691], [5.592, 4.215, 12.676], [0.581, 4.404, 14.708], [8.84, 0.376, 15.928], [9.474, 4.228, 13.967], [7.697, 8.919, 21.187], [0.984, 8.426, 14.585], [2.785, 5.232, 17.159], [2.74, 1.754, 21.16], [8.018, 7.879, 14.01], [7.439, 9.033, 11.703], [0.448, 3.677, 10.731], [5.85, 2.114, 18.318], [5.572, 10.28, 15.963], [1.109, 9.029, 17.841], [9.958, 9.006, 12.522], [5.269, 5.474, 16.353], [2.009, 0.569, 16.06], [9.794, 10.54, 14.553], [2.364, 10.052, 17.339], [1.468, 10.699, 13.322], [8.682, 4.106, 18.919], [5.994, 8.555, 15.693], [6.928, 3.798, 13.966], [2.771, 0.459, 18.841], [3.228, 7.037, 15.28]]}, "run_times": ["melt and quench of 2 cells with the learned potential PET-MAD, 64 runs (172 atoms): 3,737 to 7,446 s each on 4 vCPUs (AMD EPYC, Intel Xeon).", "r²SCAN relaxation, 128 runs (172 atoms): 113 to 1,363 s each on 16 vCPUs (AMD EPYC, Intel Xeon).", "HSE06 single point, 4 runs (172 atoms): 660 to 1,230 s each on 16 vCPUs (AMD EPYC, Intel Xeon)."]}